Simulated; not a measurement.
{"formula": "CuAgZn6", "space_group": "Pmm2", "property": "orbital make-up of the electronic states", "method": {"name": "r²SCAN, with Löwdin's projections of the states", "program": "our DFT code", "known_error": "In our tests on 61 crystals, our DFT code and VASP agreed within 0.05 eV on a centre and 1 point on a share nine times in ten, but another choice of orbitals often changes a share by 10 to 60% of itself, and typically moves a centre by 0.1 eV, or by 0.3 for an early metal's d and 0.7 for a metal's p."}, "notes": ["Our DFT code projects the states on free atoms' orbitals, made orthogonal by Löwdin's method, and our own script averages over energy, so counts and shares are approximate.", "A shell's centre is the mean energy of the middle 80% of its filled states, over all its element's atoms, and its marks are the means around their 10% and 90% points. Its count includes its share of the bonds, so a formally empty shell has one too.", "In our tests against measurement (in arXiv:1505.05245 and arXiv:2007.11150), r²SCAN put the d states of Zn and Cd 1.6 to 3.2 eV too high.", "Energies are from the Fermi level, and states are counted down to −12 eV, or −17 for Zn 3d. A shell may have gaps between its marks, so its centre is a mean and needn't be a level. Weight in a distant band can pull a mark far out, and the centre too.", "Densities of states are of both spins, and are converged to about 5%, except beside narrow peaks and in dips. Those at the Fermi level are averaged over about 0.1 eV, so beside a steep edge they take in its tail."], "caution": "Some of these results are doubtful; see the notes after them.", "values": {"filled_shells": {"Cu 3d": {"electrons_per_atom": 9.8, "centre_eV": -3.45, "lower_mark_eV": -4.3, "upper_mark_eV": -2.6}, "Ag 4d": {"electrons_per_atom": 9.8, "centre_eV": -5.74, "lower_mark_eV": -7.4, "upper_mark_eV": -4.6}, "Zn 3d": {"electrons_per_atom": 10.0, "centre_eV": -7.93, "lower_mark_eV": -8.5, "upper_mark_eV": -7.3}}, "states_at_the_fermi_level_per_eV_per_atom": 0.21, "mean_states_per_eV_per_atom_in_ranges_from_the_fermi_level": {"−1.5 to 0 eV": 0.26, "−0.3 to 0 eV": 0.21, "0 to 0.3 eV": 0.2, "0 to 1.5 eV": 0.18}, "shares_at_the_fermi_level_percent": {"Cu 3d": 4, "Ag 4d": 2, "Zn 3d": 2, "the rest": 93}, "states_at_the_fermi_level_per_eV_per_atom_of_its_element": {"Cu 3d": 0.062, "Ag 4d": 0.035, "Zn 3d": 0.005}}, "structure": {"cell": {"a": 4.293, "b": 5.521, "c": 4.72}, "sites": [["Cu", "1a", 0, 0, 0], ["Ag", "1d", 0.5, 0.5, 0.3289], ["Zn", "1b", 0, 0.5, 0.9753], ["Zn", "1c", 0.5, 0, 0.3142], ["Zn", "2g", 0, 0.2358, 0.496], ["Zn", "2h", 0.5, 0.2398, 0.8298]], "relaxed_in": "r²SCAN", "starting_structure": "a calculated one from the Open Quantum Materials Database"}, "ground_state": {"method": "r²SCAN", "program": "our DFT code", "energy_above_hull_meV_per_atom": 12, "magnetic_order": "none"}, "notes_on_the_results": {"notes": ["Within 1.5 eV of the Fermi level the density of states, per eV and atom and averaged over about 0.1 eV, is highest (0.32) at −1.30 eV. Within 1.5 eV of the Fermi level it is lowest (0.16) at +1.15 eV.", "The rest of the states lies in shells that aren't named, such as most elements' outer s, or in no orbital, as between the atoms. At the Fermi level it is so large that the named shells are a poor description. Most metals' empty p shells aren't projected on, so their neighbours' counts and shares take in part of that weight."]}, "run_times": {"this_property": ["Our DFT code, r²SCAN single point with density of states (8 atoms, 448 k-points, 2,520-point k-mesh for the density of states): 36 s on 16 vCPUs (AMD EPYC)."]}}